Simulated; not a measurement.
{"formula": "Pd2AuF8", "space_group": "C2/m", "property": "magnetic ground state among collinear orders", "method": {"name": "r²SCAN", "program": "dft", "known_error": "On insulators without a U in our tests, it told rightly whether a magnet has a net moment or is an antiferromagnet in 124 of 135, missed measured ordered moments by 0.4 μB on average, and gave an order to 9 of 22 that really have none. Its competing phases and elements may have used any of our builds. Put on one zero, their energies agreed within 0.13 meV per atom in nine of ten, but about one magnetic run in fifty ended in another state."}, "notes": ["The moments are spins alone, and a site's is that within a sphere whose radius is about 0.4 of its atom's shortest bond.", "A label such as F3 counts that element's sites, in the structure's order.", "The values with spin–orbit coupling rest on a further run, with no atom moved and the spins started along c. All the others leave it out."], "caution": "Some of these results are doubtful; see the notes after them.", "structure": {"cell": {"a": 10.446, "b": 6.773, "c": 4.449, "beta": 91.24}, "sites": [["Pd", "4i", 0.3914, 0, 0.7518], ["Au", "2a", 0, 0, 0], ["F", "4i", 0.2101, 0, 0.7598], ["F", "4i", 0.4136, 0, 0.2528], ["F", "8j", 0.1055, 0.2085, 0.252]], "relaxed_in": "r²SCAN", "starting_structure": "a calculated one from the Alexandria database"}, "values": {"magnetic_order": "antiferromagnetic", "kind_of_order_is_decided_in_this_method": true, "net_moment_μB_per_formula_unit": 0.0, "site_moments_μB": {"Pd": [0.52, -0.52], "Au": [0.47, -0.47], "F3": [0.07, -0.07, 0.04, -0.04]}, "with_spin_orbit": {"sizes_of_spin_moments_μB": {"Pd": 0.51, "Au": 0.45}}, "without_it_on_the_same_k_points": {"sizes_of_spin_moments_μB": {"Pd": 0.52, "Au": 0.47}}, "list_of_orders": [{"order": "the ground state's order (spins opposed in all of the Pd–Pd pairs at 3.06 Å, none at 3.19 Å, half of the Au–Pd pairs at 3.74 Å, all at 4.31 Å, all of the Pd–Pd pairs at 4.47 Å, half at 5.02 Å and half of the Au–Au pairs at 6.23 Å)", "energy_meV_per_magnetic_atom": -52}, {"order": "spins opposed in all of the Pd–Pd pairs at 3.06 Å, none at 3.19 Å, half of the Au–Pd pairs at 3.74 Å, none at 4.31 Å, all of the Pd–Pd pairs at 4.47 Å, half at 5.02 Å and half of the Au–Au pairs at 6.23 Å (0.3 μB on Au)", "energy_meV_per_magnetic_atom": -52}, {"order": "spins opposed in all of the Pd–Pd pairs at 3.06 Å, none at 3.19 Å, all at 4.47 Å and all at 5.02 Å (no moment on Au)", "energy_meV_per_magnetic_atom": -43}, {"order": "parallel spins (0.1 μB on Pd and no moment on Au)", "energy_meV_per_magnetic_atom": 0}]}, "ground_state": {"method": "r²SCAN", "program": "dft", "energy_above_hull_meV_per_atom": 98}, "notes_on_the_results": {"notes": ["By their coarse meshes of k-points, the list's energies can be several meV off.", "Spins are opposed in all of the Pd–Pd pairs at 3.13 Å and in none at 3.22 Å. The spins form (1 1 −1) layers 1.0 to 1.3 Å apart, three up and three down. The pairs that F bridges at over 140° are Au–F–Pd at 4.26 Å (155°), all opposed; and Pd–F–Pd at 4.45 Å (168°), all opposed.", "This is the lowest state found from 16 collinear starts. The list's distances and energies, per Pd or Au atom, are from rougher runs with fewer k-points, on the structure relaxed from parallel spins. With the two compared states relaxed and with the full k-points, this state lies 70 meV per Pd or Au atom below parallel spins. The list leaves out further states, from −41 up. In the list, the states at −43 and 0 are metals.", "In its magnetic order, a distortion strains the crystal by up to 0.4% and shifts atoms by up to 0.02 Å, which is averaged out in the structure that is given.", "Without a U, the gap in r²SCAN of a compound with moments on an open d shell can be several times too narrow."]}}